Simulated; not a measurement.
{"formula": "YAgMgTe3", "space_group": "P2_1/m", "property": "spin–orbit splittings at the band edges", "method": {"name": "r²SCAN with spin–orbit coupling", "program": "dft", "known_error": "In our tests on 11 semiconductors with no atom heavier than tellurium, r²SCAN's split-off energies were typically 5% under the measured ones (in Carrier and Wei, arXiv:cond-mat/0403409), while its gaps are usually too narrow, and its spin splittings have had only one test against measurement (Sakano et al., arXiv:1205.3005)."}, "notes": ["The bands, and so the gap, were made self-consistent with spin–orbit coupling, with no atom moved.", "The crystal has an inversion, which with time reversal keeps every level twofold, so no band's spins are split.", "Coordinates of k are in the reciprocal axes of the conventional cell.", "The remaining notes are on the crystal's structure and ground state.", "r²SCAN+rVV10 puts Cu's and Ag's filled d levels too high, so such a compound's gap is typically 0.6 to 1.1 eV too narrow, and can close.", "With spin–orbit coupling a gap in r²SCAN+rVV10 is usually too narrow, so it needn't be nearer the real one than the gap without."], "caution": "Some of these results are doubtful; see the notes after them.", "structure": {"cell": {"a": 8.394, "b": 4.189, "c": 9.517, "beta": 103.34}, "sites": [["Ag", "2e", 0.0858, 0.25, 0.0785], ["Y", "2e", 0.1922, 0.25, 0.7458], ["Mg", "2e", 0.667, 0.25, 0.6679], ["Te", "2e", 0.0859, 0.25, 0.3707], ["Te", "2e", 0.5834, 0.25, 0.3547], ["Te", "2e", 0.7197, 0.25, 0.9936]], "relaxed_in": "r²SCAN+rVV10", "starting_structure": "a calculated one from the Alexandria database"}, "values": {"r²SCAN_gap_without_the_coupling_eV": 0.78, "r²SCAN_gap_with_the_coupling_eV": 0.61, "valence_top_at": "Γ", "conduction_bottom_at": "near k = (0, 0, 0.42)", "valence_spin_splitting_meV": 0, "valence_spin_splitting_coefficient_α_eV_Å": 0, "conduction_spin_splitting_meV": 0, "conduction_spin_splitting_coefficient_α_eV_Å": 0}, "ground_state": {"method": "r²SCAN+rVV10", "program": "dft", "energy_above_hull_meV_per_atom": 47, "magnetic_order": "none"}, "notes_on_the_results": {"notes": ["Without the coupling, the valence edge at Γ has three levels within 456 meV. With it, the second pair of levels there lies 253 meV lower than the first, and the third 735 meV lower. The closest fit to one threefold level has a split-off energy of 499 meV. That doesn't count as a value, since levels so far apart may be unrelated, and fit by chance.", "Without the coupling, the conduction edge isn't a threefold level that lies clear of the other bands, so it gets no split-off energy."]}, "run_times": {"this_property": ["r²SCAN single point, 2 runs (12 atoms): 15 s (30 k-points) and 25 s (120 k-points) on 4 vCPUs (AMD EPYC).", "r²SCAN single point with band energies (12 atoms, 72 k-points, bands at 141 k-points): 14 s on 16 vCPUs (AMD EPYC).", "r²SCAN single point with band energies, 2 runs (12 atoms, 72 k-points): 16 s (bands at 10 k-points) and 19 s (bands at 21 k-points) on 4 vCPUs (AMD EPYC).", "r²SCAN+SOC single point with band energies (12 atoms, 48 k-points, with a search for the band edges over many further k-points): 19 s on 16 vCPUs (AMD EPYC).", "Together these used 14 vCPU-minutes."]}}